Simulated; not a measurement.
{"formula": "MgPdPt2O6", "space_group": "Cmmm", "property": "lattice thermal conductivity", "of": {"temperature_K": 600}, "method": {"name": "the phonons' Boltzmann equation with three-phonon, four-phonon and isotope scattering, and wave-like tunnelling between branches, on forces from r²SCAN", "program": "The DFT code, phono3py 4.13 and FourPhonon 1.3, with our own scripts for the force constants", "known_error": "In our test of r²SCAN near 300 K on 44 crystals that are bonded in three dimensions, it lay typically 13% above single crystals' measured values and 50% above polycrystals', and one in ten was off by a factor of 2."}, "notes": ["The conductivity is a mean over directions, for the perfect lattice as it is at 0 K, whether or not that survives to this temperature.", "The force constants were fitted to the forces in 128 randomly displaced supercells, with Born charges found by perturbation theory with r²SCAN.", "The strongest bonds set the cubic forces' share, which says little of a loosely held atom.", "The carriers' medians are weighted by the heat that each mode carries, and that of the free path needn't be the product of the other two. These medians follow whichever modes still carry the heat, so more scattering can raise them.", "Branches are counted from the lowest at each wavevector.", "The phonons' mesh has 910 wavevectors, and a listed mode's share of the heat is that of all its equivalent wavevectors together. The modes nearest Γ also stand for the longer waves that the mesh misses, so their shares, and those of the lowest frequencies, depend on the mesh.", "Tunnelling between branches is in the conductivity, and is left out of the shares of the heat and of the medians.", "The crystal is taken as perfectly ordered, and any mixing of its elements on one kind of site, as in a solid solution, would usually lower the conductivity, and greatly if their masses differ widely.", "An element's sites are numbered in the order in which the structure lists them.", "Wavevectors q are in the reciprocal axes of the conventional cell. After ≡ comes the shortest equivalent one.", "The values leave out spin–orbit coupling."], "caution": "The crystal's structure or ground state is in some doubt; see the notes after the results.", "structure": {"cell": {"a": 7.079, "b": 9.92, "c": 3.17}, "sites": [["Mg", "2a", 0, 0, 0], ["Pd", "2b", 0.5, 0, 0], ["Pt", "4f", 0.25, 0.25, 0.5], ["O", "4j", 0, 0.1482, 0.5], ["O", "8p", 0.2125, 0.3723, 0]], "relaxed_in": "r²SCAN", "starting_structure": "a calculated one from the Open Quantum Materials Database"}, "values": {"conductivity_W_per_m_K": 13, "conductivity_by_axis_W_per_m_K": {"a": 12, "b": 8.9, "c": 17}, "isotopically_pure_conductivity_W_per_m_K": 13, "conductivity_in_100_nm_grains_W_per_m_K": 8.0, "conductivity_by_axis_within_one_100_nm_grain_W_per_m_K": {"a": 7.0, "b": 5.7, "c": 11}, "frequency_below_which_heat_is_carried_in_100_nm_grains_cm-1": {"50%": 105, "90%": 343}, "percent_of_heat_by_the_lowest_three_branches_in_100_nm_grains": 64, "lattice_thermal_diffusivity_mm2_per_s": 3.8, "isochoric_heat_capacity_MJ_per_m3_K": 3.39, "heat_carriers": {"median_free_path_nm": 46, "median_speed_km_per_s": 3.2, "median_lifetime_ps": 12, "percent_of_heat_capacity_that_carries_half_the_heat": 1.0}, "frequency_below_which_heat_is_carried_cm-1": {"50%": 79, "90%": 217}, "percent_of_heat_by_frequency_cm-1": {"0 to 50": 29, "50 to 100": 34, "100 to 150": 20, "150 to 200": 6, "200 to 250": 3, "250 to 300": 1, "300 to 350": 1, "350 to 400": 1, "400 to 450": 1, "over 450": 4}, "percent_of_heat_by_branch": {"1": 21, "2": 31, "3": 24, "4": 5, "5": 3, "6": 2, "7 to 30": 14}, "modes_that_carry_the_most_heat": [{"branch": 1, "at": "q = (1/7, 0, 0)", "equivalent_wavevectors": 2, "frequency_cm-1": 19, "speed_km_per_s": 2.8, "lifetime_ps": 420, "percent_of_heat": 3.7}, {"branch": 2, "at": "q = (0, 0, 1/13)", "equivalent_wavevectors": 2, "frequency_cm-1": 22, "speed_km_per_s": 2.8, "lifetime_ps": 290, "percent_of_heat": 3.2}, {"branch": 3, "at": "q = (0, 0, 1/13)", "equivalent_wavevectors": 2, "frequency_cm-1": 50, "speed_km_per_s": 6.0, "lifetime_ps": 60, "percent_of_heat": 3.1}, {"branch": 3, "at": "q = (1/7, 0, 1/13)", "equivalent_wavevectors": 4, "frequency_cm-1": 60, "speed_km_per_s": 5.6, "lifetime_ps": 40, "percent_of_heat": 2.8}, {"branch": 3, "at": "q = (0, 1/5, 0)", "equivalent_wavevectors": 2, "frequency_cm-1": 42, "speed_km_per_s": 6.1, "lifetime_ps": 51, "percent_of_heat": 2.1}, {"branch": 2, "at": "q = (1/7, 1/5, 0)", "equivalent_wavevectors": 4, "frequency_cm-1": 32, "speed_km_per_s": 3.4, "lifetime_ps": 94, "percent_of_heat": 2.1}, {"branch": 2, "at": "q = (0, 1/5, 1/13)", "equivalent_wavevectors": 4, "frequency_cm-1": 35, "speed_km_per_s": 3.7, "lifetime_ps": 68, "percent_of_heat": 2.0}, {"branch": 2, "at": "q = (1/7, 1/5, 1/13)", "equivalent_wavevectors": 8, "frequency_cm-1": 43, "speed_km_per_s": 3.5, "lifetime_ps": 30, "percent_of_heat": 1.4}], "heat_capacity_weighted_anharmonic_linewidth_percent_of_frequency": 2.5, "cubic_forces_at_classical_thermal_displacements_percent_of_harmonic": 17, "four_phonon_percent_of_heat_carrying_phonons_scattering": 14, "tunnelling_percent_of_conductivity": 3}, "ground_state": {"method": "r²SCAN", "program": "dft", "energy_above_hull_meV_per_atom": 0, "magnetic_order": "none"}, "notes_on_the_results": {"notes": ["The conductivity would be 22% higher without four-phonon scattering, and unchanged in the relaxation-time approximation.", "Our own correction for the longest sound waves, which phono3py's mesh samples poorly, gives 12% of the conductivity.", "The grains' walls are taken to scatter every phonon. The conductivity in grains includes 0.34 W/(m K) of tunnelling, which was calculated again with the walls' scattering added to the modes' widths. The values by axis within one grain include tunnelling.", "By the fitted force constants, the lowest optical mode at Γ is 126 cm⁻¹, moving the atoms mostly along c, with 90% of its kinetic energy on Pt; and the lowest mode of the waves that double the cell, at the zone-boundary point q = (1, 0, 0) ≡ (0, 1, 0), is 46 cm⁻¹, moving the atoms mostly along c, with 83% of its kinetic energy on Pt and 17% on O (13% on O2). A mode can be low because its atoms are heavy, so these shares needn't show which atom is held most loosely.", "A separate calculation of its harmonic spectrum, by frozen waves, found no imaginary mode at its own wavevectors.", "The remaining notes are on the crystal's structure and ground state.", "In our tests on compounds of Rh, Ir, Pd, Pt or Au with oxygen or a halogen, so narrow a gap in r²SCAN was typically 45 to 65% narrower than HSE06's, which may itself be too wide."]}, "run_times": {"this_property": ["Drawing of randomly displaced supercells: 1 s on 4 vCPUs (AMD EPYC).", "r²SCAN single point, 98 runs: from 6 s (50 atoms, 18 k-points) to 35 s (50 atoms, 36 k-points) on 16 vCPUs, summing to 19 min.", "r²SCAN single point, 34 runs: from 16 s (30 atoms, 18 k-points) to 26 s (40 atoms, 12 k-points) on 4 vCPUs (AMD EPYC), summing to 11 min.", "r²SCAN DFPT permittivity and Born charges with their ground state (10 atoms, 240 k-points, further k-points of its own for the field's response): 24 s on 16 vCPUs (AMD EPYC).", "phono3py and FourPhonon, phonon Boltzmann transport with three-phonon scattering and randomly sampled four-phonon processes, after a fit of force constants to given forces (10 atoms, 910 three-phonon q-points): 3.2 min on 16 vCPUs (AMD EPYC).", "Together these used 6.8 vCPU-hours."]}}